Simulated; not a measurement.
{"formula": "TaSi", "space_group": "Immm", "property": "optical response and colour of a metal", "method": {"name": "r²SCAN", "program": "dft", "known_error": "In our tests on 21 metals, its reflectance near 633 nm missed the measured one by 4 percentage points in the median, but by 19 to 28 in copper, TiN and AuAl₂, and in an earlier test by 38 in VN."}, "notes": ["The spectrum is that of independent particles, without local fields or spin–orbit coupling. The free electrons' damping isn't calculated, but taken as 0.1 eV. The transitions between bands are smeared by 0.1 eV, and their lifetimes, which would smooth peaks and dips, are left out.", "A reflectance is a flat surface's at normal incidence, and the colour is that of its mirror reflection in daylight. They and ε are means over polarisations. The film is free-standing and has that mean ε, and the sunlight is AM1.5G. The sphere is far smaller than the wavelength, and a value for a range is a mean over photon energy.", "The lowest plasmon is taken as the first energy at which ε₁ rises through zero with an ε₂ under 2, or under 5 if that zero is sharp. The strongest peak of energy loss can lie far higher. Over 8 eV ε₁ often grazes zero, so the plasmon can be many eV wide, and another zero could have counted. Its energy hasn't been tested against measurement."], "values": {"unscreened_plasma_energy_of_free_electrons_eV": 2.21, "least_unscreened_plasma_energy_over_polarisations_eV": 2.11, "polarisation_of_plasmon_and_onset": "none, as they are those of the mean ε", "lowest_plasmon_eV": 20.67, "interband_onset_eV": null, "reflectance_percent": {"450 nm": 48, "550 nm": 50, "633 nm": 53, "650 nm": 53}, "permittivity_at_633_nm": {"ε1": 4.9, "ε2": 22}, "interband_ε2": {"0.5 eV": 46, "0.75 eV": 36, "1 eV": 31, "1.25 eV": 27, "1.5 eV": 26, "2 eV": 22, "3 eV": 17, "5 eV": 8.7}, "colour_CIELAB": {"L*": 76, "a*": 2, "b*": 2, "C*": 3}, "sunlight_absorbed_by_an_opaque_piece_percent": 47, "daylight_through_a_10_nm_film_percent": 23, "width_of_hyperbolic_range_eV": 0.0, "absorption_of_a_small_sphere_in_water_um2_per_um3": {"400 to 700 nm": 12, "700 to 1350 nm": 4.1}, "mean_interband_ε2_from_800_to_2500_nm": 32}, "structure": {"cell": {"a": 3.387, "b": 4.967, "c": 7.782}, "sites": [["Ta", "4i", 0, 0, 0.3034], ["Si", "4g", 0, 0.2393, 0]], "relaxed_in": "r²SCAN", "starting_structure": "a calculated one from the Alexandria database"}, "ground_state": {"method": "r²SCAN", "program": "dft", "energy_above_hull_meV_per_atom": 91, "magnetic_order": "none"}, "notes_on_the_results": {"notes": ["The free electrons' plasma energy is 2.21 eV (2.2 along a, 2.3 along b and 2.1 along c). The mean ε₁ first rises through zero at 0.27 eV, but with an ε₂ of 83 that is too damped to count as a plasmon. The lowest zero that is sharp, or has little loss, is the plasmon at 20.67 eV.", "Up to 8 eV, the mean ε₂ of the transitions between bands has a local peak of 12 at 7.1 eV. It is already over 1 at 0.3 eV, the lowest energy that is looked at, so no onset is given. A clear window, in which it stays under 1 just above the plasmon, is looked for only where the plasmon lies under 5 eV.", "At 633 nm, depending on the polarisation, it reflects 46% along a, 56% along b and 56% along c, a contrast of 10 points.", "The absorption of a small sphere of it in water has no strong, clear peak between 0.5 and 5 eV, but rises to 42 μm² per μm³ by 5 eV. The sphere's plasmon needs ε₁ near −3.5 and a small ε₂.", "From 3.66 eV to 4.85 eV, ε₁ is negative for one polarisation and positive for another, and that is the widest of several such stretches. But to count as hyperbolic it has to be larger in size than ε₂ in both, and no such range is 0.05 eV wide. Within that stretch it comes nearest at 4.48 eV, where ε is 3.4 + 9.2i along a, −1.6 + 11i along b and −0.17 + 12i along c."]}, "run_times": {"this_property": ["r²SCAN single point with independent-particle optics (4 atoms, 864 k-points, 31 empty bands): 8.5 min on 4 vCPUs (AMD EPYC)."]}}